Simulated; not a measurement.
{"material": "amorphous SiO₂/largely crystalline HfO₂ with an oxide layer of 75% Ta and 25% Lu", "family": "dipole layers between amorphous silica and largely crystalline hafnia", "design": {"dopant": "Lu", "codopant": "Ta", "share": 75}, "added_cations_1e14_per_cm2": {"Lu": 1.81, "Ta": 5.44}, "method": "Learned potentials made this structure. NEP89 quenched the two films, and PET-MAD relaxed them, and then, with every mass set to 25 u, melted the middle of the stack at 5000 K, held it at 3200 K for 4.5 ps, cooled it to 1400 K in 9 ps and then to 100 K, and relaxed it. r²SCAN at 500 eV (PAW, Γ point, dipole correction) then relaxed it for up to 12 steps, towards 0.12 eV/Å. Atoms tagged 0 stayed where the potentials put them, and those tagged 2 moved as one body. The undoped stacks' and crystalline oxides' values were calculated beforehand in the DFT code, with the same PAW files. A threshold shift is the vacuum step of a blank, which is the same stack with a layer of HfO₂, less this stack's.", "check_against_measurements": "This method missed its check: for six elements, differences between mean shifts were 0.32 V off, where 0.25 was allowed and predicting no change gives 0.44. That supports a large change's direction, and not its size. The other quantities are unchecked. No measured shift was compared for Lu.", "limits": "There is no silicon channel, gate metal or fixed charge, and the layer was put at the interface by hand. The potentials have no explicit long-range electrostatics. PET-MAD's energies favour large dipoles more than r²SCAN's do, so it probably exaggerates differences between layers. The slab's free faces can set its gap. The melt's height is fixed by an assumed volume for each oxide, which the added thickness mostly repeats.", "note": "This is one small glass. Its step scatters from glass to glass by 0.6 to 1.2 V, depending on the layer, so only the mean of many is a prediction. A state's shares are as the DFT code divides it among the atoms, and another division would give other shares.", "zero_of_the_shifts": "The blank only adds HfO₂ to HfO₂, which should shift nothing, yet its vacuum step lies 0.26 ± 0.05 V from that of the stack with no layer, for an unknown cause. So the zero of these shifts is unsure by about that much, and those from the blank were mostly more negative than the measured ones.", "threshold_shift_of_all_cells_V": {"mean": 0.035, "standard_error": 0.078, "cells": 127, "mean_from_the_stack_with_no_layer": 0.296}, "r2SCAN": {"vacuum_step_hafnia_less_silica_eV": -1.095, "slab_gap_eV": 3.712, "highest_filled_state_shares": {"Si": 0.0, "O": 0.96, "Hf": 0.04, "Ta": 0.0, "Lu": 0.0}, "lowest_empty_state_shares": {"Si": 0.0, "O": 0.37, "Hf": 0.07, "Ta": 0.51, "Lu": 0.04}, "threshold_shift_V": -0.301, "largest_force_left_eV_per_angstrom": 0.091, "dopants": {"Lu": {"effective_coordination_number": 5.44, "oxygen_bond_angstrom": 2.225, "share_of_its_oxygens_on_Si": 0.25, "share_of_its_oxygens_on_Hf": 0.58}, "Ta": {"effective_coordination_number": 4.75, "oxygen_bond_angstrom": 1.92, "share_of_its_oxygens_on_Si": 0.19, "share_of_its_oxygens_on_Hf": 0.69}}, "Si_O_Si_bridges": 44, "oxygens_on_one_Si": 8, "O_O_bonds": 0}, "structure_from_the_learned_potentials": {"cell_angstrom": [10.5, 10.5, 30.0], "elements": "Si O O Si O O O O O O O O O O Si O O O O Si O Si O Si O O O Si O O Si O Si Si O O O O O Si O O Si Si Si Si Si O O O O O O Si Si O O O Si Si Si Si O O O O O O Si Si O O O O Hf O O Hf Hf O O Hf O O O O O Hf Hf O O Hf Hf O O Hf O O O O O Hf O O O Hf Hf Hf O O Hf O O O Hf O O O O O O O O Hf O Hf Hf Hf Hf O O O O O O O O Hf Hf Hf Hf O O O O O Ta O Ta O O Ta O Ta O Ta O O O O Lu Ta O Lu O O O O O O", "tags": "10011111001101001000000010101101100110010001010000011001001111001111100122122122222111111222112121112121222112121222112211221121211122121222111111111111111111111111111111", "positions_angstrom": [[5.386, 5.235, 10.06], [6.033, 1.217, 6.496], [3.886, 8.082, 8.812], [5.108, 3.435, 13.823], [1.806, 3.551, 11.371], [2.268, 6.061, 11.249], [10.039, 0.379, 10.268], [6.84, 4.777, 10.553], [4.447, 2.524, 8.223], [1.002, 2.716, 5.46], [4.591, 2.0, 17.644], [6.856, 2.221, 11.057], [8.086, 0.843, 8.182], [1.466, 8.067, 9.96], [3.244, 1.565, 8.753], [6.092, 9.52, 8.028], [4.072, 2.896, 12.662], [9.304, 9.105, 8.231], [6.905, 5.936, 6.225], [1.547, 9.244, 6.063], [5.449, 5.414, 8.475], [9.769, 4.477, 8.692], [0.288, 3.91, 7.592], [2.596, 6.413, 6.186], [6.374, 0.064, 12.793], [10.462, 9.365, 5.784], [7.953, 9.851, 10.486], [6.982, 0.121, 7.199], [4.352, 5.078, 17.367], [4.219, 4.206, 10.427], [2.14, 1.703, 6.074], [6.453, 2.496, 13.671], [4.844, 8.05, 11.424], [4.805, 9.402, 9.0], [7.857, 9.764, 6.13], [8.855, 3.421, 9.575], [3.323, 8.372, 11.804], [8.753, 5.523, 8.002], [1.642, 5.239, 5.588], [3.353, 3.123, 11.237], [5.622, 3.816, 6.324], [9.032, 7.354, 6.167], [8.516, 5.862, 6.438], [7.037, 1.514, 12.528], [4.952, 2.414, 6.672], [9.069, 10.429, 11.564], [9.152, 8.893, 6.596], [4.192, 6.049, 6.167], [2.104, 0.169, 5.522], [2.278, 7.878, 5.481], [9.487, 4.816, 5.577], [3.15, 1.79, 10.336], [2.469, 1.595, 16.154], [5.515, 5.344, 6.839], [2.284, 7.912, 8.564], [5.323, 9.294, 10.514], [2.138, 6.531, 7.741], [2.01, 1.713, 7.71], [8.875, 10.323, 9.206], [1.948, 7.632, 11.463], [1.087, 4.966, 11.171], [7.816, 3.542, 10.829], [3.814, 0.082, 8.59], [1.738, 9.137, 7.667], [0.234, 5.152, 9.812], [6.519, 8.726, 14.933], [5.134, 6.628, 10.798], [6.716, 4.832, 18.727], [5.69, 9.463, 13.74], [0.465, 4.179, 6.002], [3.65, 2.209, 5.725], [5.619, 8.074, 12.853], [7.23, 10.159, 24.474], [1.982, 3.148, 24.491], [7.174, 8.663, 20.267], [1.983, 10.153, 24.479], [4.426, 6.645, 24.54], [2.837, 8.685, 18.01], [5.855, 3.148, 23.0], [9.67, 3.152, 24.537], [7.23, 3.155, 24.468], [0.61, 10.153, 23.008], [9.672, 6.655, 24.531], [8.822, 0.069, 17.427], [9.959, 6.239, 17.141], [8.489, 10.317, 20.366], [6.287, 3.187, 20.922], [7.597, 9.03, 16.611], [5.054, 5.954, 19.09], [1.982, 6.655, 24.49], [4.426, 3.143, 24.535], [0.612, 3.154, 23.016], [10.078, 10.06, 19.119], [9.084, 5.387, 19.204], [9.995, 4.903, 22.722], [4.273, 0.825, 15.821], [2.019, 8.401, 22.528], [5.894, 10.231, 20.772], [6.76, 1.464, 18.77], [0.228, 6.172, 14.713], [7.267, 8.402, 22.523], [1.971, 4.742, 20.21], [9.993, 8.404, 22.716], [3.872, 5.008, 20.24], [2.022, 4.905, 22.535], [8.525, 8.403, 24.105], [3.274, 1.396, 24.113], [1.889, 1.348, 20.278], [6.423, 6.69, 20.625], [7.268, 4.911, 22.519], [4.734, 0.534, 19.176], [4.425, 10.145, 24.538], [0.689, 6.353, 20.753], [9.672, 10.153, 24.531], [8.522, 1.403, 24.102], [7.265, 1.404, 22.516], [2.32, 7.533, 16.311], [6.591, 0.535, 16.073], [9.994, 1.406, 22.718], [4.739, 1.396, 22.716], [4.097, 7.634, 18.943], [3.814, 1.844, 20.212], [4.744, 4.899, 22.725], [3.274, 8.395, 24.113], [9.122, 3.0, 17.328], [8.068, 5.029, 17.173], [8.522, 4.903, 24.105], [7.625, 1.619, 20.586], [5.856, 10.149, 23.005], [0.66, 1.141, 18.565], [1.554, 5.886, 18.425], [0.629, 10.334, 20.848], [2.018, 1.408, 22.528], [4.742, 8.397, 22.722], [8.849, 3.078, 20.465], [7.232, 6.654, 24.484], [2.928, 10.132, 19.431], [0.613, 6.654, 23.013], [5.861, 6.649, 23.01], [3.277, 4.896, 24.118], [7.655, 4.658, 20.516], [6.649, 8.965, 18.401], [0.783, 8.511, 18.46], [5.411, 4.99, 13.856], [4.324, 10.095, 14.281], [8.214, 4.967, 15.102], [9.851, 7.838, 13.748], [2.248, 3.33, 18.453], [1.211, 6.068, 16.333], [10.283, 3.152, 14.701], [9.435, 9.304, 12.628], [10.367, 6.787, 19.092], [0.996, 7.884, 12.716], [7.543, 1.844, 17.111], [7.242, 6.849, 16.651], [3.54, 3.467, 17.04], [1.046, 3.129, 20.875], [4.195, 9.939, 17.243], [1.915, 4.328, 16.102], [8.632, 1.17, 12.514], [6.723, 6.491, 14.467], [9.507, 4.49, 13.764], [8.502, 3.8, 12.293], [0.637, 2.458, 16.768], [0.167, 5.199, 12.439], [9.022, 8.085, 19.479], [8.492, 6.706, 13.242], [9.274, 8.558, 15.376], [6.784, 3.42, 16.594], [4.424, 2.917, 15.224]]}, "structure_after_r2SCAN": {"cell_angstrom": [10.5, 10.5, 30.0], "elements": "Si O O Si O O O O O O O O O O Si O O O O Si O Si O Si O O O Si O O Si O Si Si O O O O O Si O O Si Si Si Si Si O O O O O O Si Si O O O Si Si Si Si O O O O O O Si Si O O O O Hf O O Hf Hf O O Hf O O O O O Hf Hf O O Hf Hf O O Hf O O O O O Hf O O O Hf Hf Hf O O Hf O O O Hf O O O O O O O O Hf O Hf Hf Hf Hf O O O O O O O O Hf Hf Hf Hf O O O O O Ta O Ta O O Ta O Ta O Ta O O O O Lu Ta O Lu O O O O O O", "tags": "10011111001101001000000010101101100110010001010000011001001111001111100122122122222111111222112121112121222112121222112211221121211122121222111111111111111111111111111111", "positions_angstrom": [[5.37, 5.245, 10.06], [6.033, 1.217, 6.496], [3.886, 8.082, 8.812], [5.057, 3.46, 13.821], [1.775, 3.574, 11.385], [2.241, 6.078, 11.297], [10.019, 0.4, 10.265], [6.822, 4.791, 10.559], [4.447, 2.524, 8.223], [1.002, 2.716, 5.46], [4.492, 2.018, 17.622], [6.852, 2.233, 11.057], [8.086, 0.843, 8.182], [1.473, 8.071, 9.966], [3.244, 1.565, 8.753], [6.092, 9.52, 8.028], [4.043, 2.907, 12.654], [9.304, 9.105, 8.231], [6.905, 5.936, 6.225], [1.547, 9.244, 6.063], [5.449, 5.414, 8.475], [9.769, 4.477, 8.692], [0.288, 3.91, 7.592], [2.596, 6.413, 6.186], [6.37, 0.092, 12.791], [10.462, 9.365, 5.784], [7.928, 9.875, 10.478], [6.982, 0.121, 7.199], [4.253, 5.125, 17.38], [4.192, 4.225, 10.424], [2.14, 1.703, 6.074], [6.408, 2.52, 13.68], [4.833, 8.063, 11.42], [4.805, 9.402, 9.0], [7.857, 9.764, 6.13], [8.86, 3.436, 9.598], [3.317, 8.384, 11.81], [8.753, 5.523, 8.002], [1.642, 5.239, 5.588], [3.32, 3.144, 11.233], [5.622, 3.816, 6.324], [9.032, 7.354, 6.167], [8.516, 5.862, 6.438], [7.023, 1.548, 12.538], [4.952, 2.414, 6.672], [9.043, 10.456, 11.554], [9.152, 8.893, 6.596], [4.192, 6.049, 6.167], [2.104, 0.169, 5.522], [2.278, 7.878, 5.481], [9.487, 4.816, 5.577], [3.126, 1.81, 10.331], [2.374, 1.607, 16.141], [5.515, 5.344, 6.839], [2.284, 7.912, 8.564], [5.316, 9.307, 10.516], [2.138, 6.531, 7.741], [2.01, 1.713, 7.71], [8.869, 10.325, 9.204], [1.933, 7.653, 11.482], [1.057, 4.99, 11.172], [7.804, 3.562, 10.838], [3.814, 0.082, 8.59], [1.738, 9.137, 7.667], [0.246, 5.174, 9.789], [6.459, 8.774, 14.937], [5.119, 6.64, 10.797], [6.609, 4.934, 18.725], [5.656, 9.505, 13.727], [0.465, 4.179, 6.002], [3.65, 2.209, 5.725], [5.608, 8.105, 12.85], [7.117, 10.251, 24.468], [1.869, 3.24, 24.486], [7.071, 8.744, 20.262], [1.869, 10.245, 24.473], [4.312, 6.737, 24.534], [2.711, 8.755, 17.952], [5.741, 3.24, 22.994], [9.556, 3.244, 24.532], [7.116, 3.248, 24.462], [0.496, 10.246, 23.002], [9.558, 6.748, 24.525], [8.718, 0.106, 17.431], [9.868, 6.29, 17.12], [8.38, 10.399, 20.363], [6.172, 3.279, 20.906], [7.521, 9.072, 16.617], [4.938, 6.044, 19.091], [1.869, 6.748, 24.484], [4.312, 3.235, 24.529], [0.498, 3.247, 23.011], [9.982, 10.122, 19.138], [8.975, 5.446, 19.189], [9.882, 4.995, 22.716], [4.177, 0.861, 15.788], [1.905, 8.493, 22.522], [5.784, 10.304, 20.76], [6.653, 1.516, 18.753], [0.153, 6.17, 14.694], [7.153, 8.495, 22.517], [1.857, 4.827, 20.209], [9.88, 8.496, 22.71], [3.753, 5.109, 20.239], [1.908, 4.998, 22.529], [8.411, 8.496, 24.099], [3.161, 1.488, 24.107], [1.796, 1.433, 20.262], [6.285, 6.772, 20.636], [7.155, 5.003, 22.513], [4.622, 0.56, 19.145], [4.312, 10.238, 24.532], [0.578, 6.442, 20.734], [9.558, 10.246, 24.525], [8.408, 1.495, 24.096], [7.152, 1.496, 22.51], [2.194, 7.586, 16.27], [6.508, 0.588, 16.044], [9.88, 1.499, 22.712], [4.625, 1.489, 22.71], [3.944, 7.702, 18.909], [3.736, 1.863, 20.211], [4.63, 4.992, 22.719], [3.161, 8.487, 24.108], [9.025, 3.045, 17.284], [7.966, 5.071, 17.17], [8.408, 4.995, 24.099], [7.496, 1.7, 20.577], [5.742, 10.241, 22.999], [0.526, 1.219, 18.57], [1.437, 5.924, 18.405], [0.537, 10.418, 20.843], [1.905, 1.5, 22.522], [4.629, 8.489, 22.716], [8.722, 3.151, 20.443], [7.118, 6.747, 24.478], [2.78, 10.22, 19.338], [0.499, 6.746, 23.007], [5.747, 6.742, 23.004], [3.164, 4.989, 24.112], [7.536, 4.738, 20.513], [6.536, 9.016, 18.393], [0.657, 8.57, 18.429], [5.36, 5.015, 13.842], [4.282, 10.14, 14.24], [8.13, 4.988, 15.085], [9.814, 7.873, 13.745], [2.175, 3.363, 18.464], [1.128, 6.096, 16.333], [10.239, 3.198, 14.699], [9.409, 9.315, 12.596], [10.248, 6.848, 19.068], [0.989, 7.921, 12.741], [7.438, 1.889, 17.096], [7.161, 6.89, 16.635], [3.463, 3.51, 17.041], [0.943, 3.21, 20.864], [4.111, 9.954, 17.183], [1.838, 4.356, 16.102], [8.618, 1.187, 12.529], [6.664, 6.538, 14.444], [9.462, 4.536, 13.775], [8.452, 3.812, 12.315], [0.565, 2.505, 16.776], [0.084, 5.242, 12.398], [8.907, 8.149, 19.483], [8.444, 6.758, 13.237], [9.233, 8.601, 15.365], [6.666, 3.48, 16.63], [4.342, 2.965, 15.218]]}, "run_times": ["melt and quench of 2 cells with the learned potential PET-MAD, 64 runs (170 atoms): 3,289 to 6,056 s each on 4 vCPUs (AMD EPYC, Intel Xeon).", "r²SCAN relaxation, 127 runs (170 atoms): 133 to 1,243 s each on 16 vCPUs (AMD EPYC, Intel Xeon).", "HSE06 single point, 4 runs (170 atoms): 658 to 1,104 s each on 16 vCPUs (AMD EPYC, Intel Xeon)."]}